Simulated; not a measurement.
{"formula": "Ag4ZrSe4", "space_group": "I-42m", "property": "Pockels effect", "method": {"name": "r²SCAN perturbation theory for χ⁽²⁾, the Raman tensors and the Born charges, and r²SCAN+rVV10 finite displacements for the vibrations at Γ, in a clamped cell at 0 K and at low optical frequency", "program": "The DFT code, with our own scripts for combining those by Veithen, Gonze and Ghosez's formula", "known_error": "In our tests on three crystals whose gaps in r²SCAN are under 1.5 eV, CdSe's r was 0.9 times the measured one, GaAs's 1.4 times, and CuCl's had the wrong sign."}, "notes": ["r is in Voigt's notation, with x, y and z along a, b and c. Symmetry gives the entries that aren't listed, and all change sign in the inverted crystal.", "Each largest value is over all polarisations of the light and directions of the field. The field's sense, which isn't given, is the one that makes r positive, and its parts' signs follow that.", "A field E changes the refractive index n by −n³rE/2.", "The remaining notes are on the crystal's structure and ground state.", "r²SCAN+rVV10 puts Cu's and Ag's filled d levels too high, so such a compound's gap is typically 0.6 to 1.1 eV too narrow, and can close."], "values": {"largest_r_pm_per_V": 1.2, "largest_n3r_pm_per_V": 21.8, "largest_n3r_over_the_permittivity_along_the_field_pm_per_V": 2.52, "of_the_largest_r": {"light_polarised": "at θ = 50° from z and φ = 45° from x", "field": "at θ = 67° from z and φ = 45° from x", "electrons_part_pm_per_V": 2.61, "ions_part_pm_per_V": -1.41, "clamped_permittivity_along_the_field": 8.7, "vibrations_that_give_most": [{"frequency_cm-1": 128, "part_pm_per_V": -0.76, "kinetic_energy": "46% on Ag, 30% on Se and 24% on Zr"}, {"frequency_cm-1": 19, "part_pm_per_V": 0.34, "kinetic_energy": "73% on Ag and 27% on Se"}, {"frequency_cm-1": 117, "part_pm_per_V": -0.27, "kinetic_energy": "47% on Ag, 31% on Se and 22% on Zr"}]}, "r_pm_per_V": {"r41": -1.11, "r63": -0.82}, "electrons_parts_pm_per_V": {"r41": -2.31, "r63": -2.24}, "ions_parts_pm_per_V": {"r41": 1.2, "r63": 1.42}, "refractive_indices_for_light_polarised": {"across c": 2.65, "along c": 2.606}}, "structure": {"cell": {"a": 6.235, "c": 11.824}, "sites": [["Ag", "4c", 0, 0.5, 0], ["Ag", "4e", 0, 0, 0.2642], ["Zr", "2a", 0, 0, 0], ["Se", "8i", 0.2375, 0.2375, 0.1251]], "relaxed_in": "r²SCAN+rVV10", "starting_structure": "a calculated one from the Alexandria database"}, "ground_state": {"method": "r²SCAN+rVV10", "program": "dft", "energy_above_hull_meV_per_atom": 80, "magnetic_order": "none"}, "notes_on_the_results": {"notes": ["The electrons' response keeps r²SCAN's own gap, which is about 1.4 eV on its k-mesh, though a mesh can miss the band edges. The cell is clamped, as above its acoustic resonances, so the part that a piezoelectric strain adds is left out.", "An assumed error of 0.06 eV/Å² in the force constants could change the largest r by about 0.18 pm/V.", "The product n³r is largest for about the same light and field as r.", "The ratio of n³r to the clamped permittivity along the field is largest for about the same light and field as r."]}, "run_times": {"this_property": ["r²SCAN DFPT Raman tensors and χ⁽²⁾ with their ground state (9 atoms, 4×4×4 k-mesh, 6×6×6 k-mesh for the density and further k-points of its own for the field's response): 3.3 min on 16 vCPUs (Intel Xeon).", "r²SCAN+rVV10 finite-difference Γ-point phonons with their ground state (9 atoms, 75 k-points): 1.8 min on 4 vCPUs (AMD EPYC 9R45).", "r²SCAN DFPT permittivity and Born charges with their ground state (9 atoms, 75 k-points, further k-points of its own for the field's response): 68 s on 4 vCPUs (Intel Xeon Platinum 8488C).", "Together these used 65 vCPU-minutes."]}}